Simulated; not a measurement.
{"material": "amorphous SiO₂/largely crystalline HfO₂ with an oxide layer of Tl, at 3.6×10¹⁴ cations/cm²", "family": "thinner and thicker dipole layers between amorphous silica and largely crystalline hafnia", "design": {"dopant": "Tl", "codopant": null, "share": 50, "cations": 4}, "added_cations_1e14_per_cm2": {"Tl": 3.63}, "method": "Learned potentials made this structure. NEP89 quenched the two films, and PET-MAD relaxed them, and then, with every mass set to 25 u, melted the middle of the stack at 5000 K, held it at 3200 K for 4.5 ps, cooled it to 1400 K in 9 ps and then to 100 K, and relaxed it. r²SCAN at 500 eV (PAW, Γ point, dipole correction) then relaxed it for up to 12 steps, towards 0.12 eV/Å. Atoms tagged 0 stayed where the potentials put them, and those tagged 2 moved as one body. The undoped stacks' and crystalline oxides' values were calculated beforehand in the DFT code, with the same PAW files. A threshold shift is the vacuum step of a blank, which is the same stack with a layer of HfO₂, less this stack's. The blank's layer has as many cations as this one. What HSE06 adds to the blank is taken from a blank with eight. No cell was tested for whether bonds still join the silica to the hafnia.", "check_against_measurements": "At this dose the method failed its check. With La, Al and Y, mean shifts from the blank were 0.165 V off, where predicting no shift gives 0.166, though the three came out in the measured order. From the stack with no layer, which wasn't the check's zero, they were 0.05 V off. The measured values were interpolated or scaled from other doses, and the other elements and quantities are unchecked at this one. No measured shift was compared for Tl.", "limits": "There is no silicon channel, gate metal or fixed charge, and the layer was put at the interface by hand. The potentials have no explicit long-range electrostatics. PET-MAD's energies favour large dipoles more than r²SCAN's do, so it probably exaggerates differences between layers. The slab's free faces can set its gap. The melt's height is fixed by an assumed volume for each oxide, which the added thickness mostly repeats.", "note": "This is one small glass. Its step scatters from glass to glass by 0.6 to 1.2 V, depending on the layer, so only the mean of many is a prediction. A state's shares are as the DFT code divides it among the atoms, and another division would give other shares.", "zero_of_the_shifts": "The blank only adds HfO₂ to HfO₂, which should shift nothing, yet its vacuum step lies 0.21 ± 0.05 V from that of the stack with no layer, for an unknown cause. So the zero of these shifts is unsure by about that much, and those from the blank were mostly more negative than the measured ones.", "threshold_shift_of_all_cells_V": {"mean": -0.675, "standard_error": 0.078, "cells": 127, "mean_from_the_stack_with_no_layer": -0.463}, "r2SCAN": {"vacuum_step_hafnia_less_silica_eV": -0.852, "slab_gap_eV": 3.734, "highest_filled_state_shares": {"Si": 0.0, "O": 0.59, "Hf": 0.04, "Tl": 0.37}, "lowest_empty_state_shares": {"Si": 0.01, "O": 0.39, "Hf": 0.1, "Tl": 0.5}, "threshold_shift_V": -0.706, "largest_force_left_eV_per_angstrom": 0.089, "dopants": {"Tl": {"effective_coordination_number": 3.48, "oxygen_bond_angstrom": 2.6, "share_of_its_oxygens_on_Si": 0.47, "share_of_its_oxygens_on_Hf": 0.73}}, "Si_O_Si_bridges": 45, "oxygens_on_one_Si": 6, "O_O_bonds": 0}, "structure_from_the_learned_potentials": {"cell_angstrom": [10.5, 10.5, 28.0], "elements": "Si O Si O Si O Si Si O O O Si O Si O O O Si O O O O Si O Si O O O O Si O O O O O O Si Si Si Si Si O O O O O Si O O O O O O O O O Si O O O Si Si O O O Si O Si O O Si Si O O Hf Hf O O Hf O Hf O O O O Hf Hf O Hf O Hf O O Hf O O O O O Hf O Hf O O O O Hf O O O O Hf O O Hf O O Hf Hf O O Hf O Hf Hf O Hf O O O Hf O O O Hf O O O O O O Hf Hf O Tl Tl Tl O O Tl", "tags": "010100001111110111111101100110010010111010000111100000100001010011010010121221122121122112221112211121211111221211112211122212121221221222121222111111", "positions_angstrom": [[3.743, 9.258, 7.302], [7.287, 4.944, 10.264], [0.996, 9.025, 6.461], [3.822, 2.272, 11.252], [5.669, 6.847, 7.469], [3.729, 0.395, 7.516], [1.188, 6.043, 6.142], [9.689, 3.949, 5.91], [8.45, 9.124, 12.646], [0.105, 10.405, 12.303], [6.542, 2.834, 11.486], [8.727, 1.206, 9.337], [1.149, 7.537, 10.089], [1.476, 4.309, 10.834], [6.398, 7.084, 8.894], [6.082, 5.187, 12.664], [3.126, 2.84, 13.943], [6.158, 4.412, 11.286], [0.127, 4.635, 10.027], [8.874, 10.361, 10.26], [4.784, 4.525, 10.451], [1.447, 3.085, 11.919], [3.985, 4.706, 6.263], [8.571, 3.766, 12.821], [2.405, 3.074, 15.454], [5.349, 4.508, 5.337], [6.988, 3.467, 7.171], [8.911, 2.442, 10.377], [1.92, 8.435, 12.374], [10.188, 5.199, 8.576], [9.614, 4.097, 7.537], [2.5, 0.616, 12.676], [8.946, 6.193, 8.86], [3.477, 3.138, 6.501], [1.855, 5.675, 11.711], [4.702, 2.614, 8.583], [2.737, 2.226, 12.47], [8.611, 7.525, 12.413], [3.988, 3.236, 9.922], [4.295, 1.884, 7.198], [8.123, 2.621, 11.808], [2.595, 9.152, 6.153], [4.532, 5.652, 7.513], [8.241, 4.316, 5.205], [0.747, 9.041, 8.072], [2.503, 3.844, 9.654], [1.15, 7.148, 11.654], [7.883, 7.353, 10.993], [10.178, 7.089, 12.277], [8.18, 1.117, 6.166], [0.695, 7.567, 5.794], [9.844, 1.242, 8.176], [0.072, 10.287, 5.973], [0.232, 5.026, 5.324], [1.8, 10.074, 10.318], [2.716, 5.594, 5.738], [6.854, 4.629, 6.019], [5.634, 1.477, 6.386], [7.288, 1.22, 8.577], [8.299, 1.159, 12.513], [9.772, 1.103, 6.524], [9.054, 10.392, 11.871], [5.046, 8.304, 6.966], [3.22, 8.6, 8.696], [8.003, 6.839, 13.701], [7.62, 6.412, 9.721], [6.85, 6.189, 6.529], [1.737, 8.811, 9.296], [0.929, 5.877, 7.753], [10.278, 2.436, 5.726], [1.606, 10.001, 11.919], [7.044, 1.832, 7.081], [6.916, 9.426, 16.93], [3.07, 2.995, 20.782], [8.346, 2.867, 18.666], [1.821, 6.487, 22.369], [5.924, 4.742, 22.793], [4.234, 9.696, 17.125], [2.971, 9.997, 18.655], [0.674, 4.738, 22.795], [1.821, 2.989, 22.369], [4.179, 1.268, 19.101], [8.319, 2.989, 20.783], [1.603, 1.725, 15.838], [9.551, 9.975, 17.117], [9.733, 8.237, 21.265], [7.071, 2.99, 22.369], [1.739, 8.193, 19.018], [2.978, 2.995, 18.708], [0.676, 8.238, 22.789], [4.483, 8.241, 21.264], [5.598, 9.991, 20.979], [4.216, 4.702, 19.045], [5.366, 4.834, 17.107], [5.981, 4.656, 15.252], [0.676, 1.24, 22.792], [8.318, 6.493, 20.782], [1.555, 9.833, 17.082], [1.389, 6.642, 17.012], [5.54, 8.159, 17.671], [3.117, 4.743, 22.741], [8.202, 6.613, 18.675], [0.347, 6.486, 20.979], [9.852, 2.888, 17.249], [4.22, 8.248, 19.198], [9.491, 8.271, 19.162], [8.064, 9.981, 18.613], [9.252, 4.821, 19.013], [0.349, 2.99, 20.978], [3.067, 9.989, 20.781], [9.569, 1.125, 19.143], [9.734, 4.738, 21.266], [1.429, 4.34, 15.48], [6.644, 6.398, 17.419], [0.331, 1.1, 17.34], [6.948, 8.273, 19.141], [8.368, 1.243, 22.74], [1.82, 9.988, 22.366], [0.324, 8.26, 17.606], [1.734, 1.356, 18.694], [9.068, 4.76, 15.531], [9.734, 1.24, 21.265], [5.925, 1.24, 22.794], [7.069, 6.49, 22.368], [0.032, 4.932, 16.846], [3.118, 8.24, 22.739], [2.73, 6.38, 18.575], [3.118, 1.242, 22.734], [7.148, 1.22, 18.443], [8.365, 4.741, 22.737], [4.483, 4.741, 21.266], [1.646, 4.547, 18.472], [8.369, 8.24, 22.741], [8.318, 9.991, 20.783], [7.68, 4.953, 14.199], [5.597, 2.99, 20.98], [3.068, 6.49, 20.782], [5.926, 8.243, 22.792], [9.437, 6.782, 17.124], [0.345, 9.989, 20.979], [4.144, 6.574, 17.114], [4.486, 1.24, 21.263], [7.072, 9.99, 22.37], [5.597, 6.492, 20.978], [2.984, 9.512, 15.074], [4.067, 5.866, 13.863], [8.079, 10.349, 15.055], [3.588, 3.341, 16.651], [6.744, 3.792, 18.001], [5.592, 1.27, 16.606]]}, "structure_after_r2SCAN": {"cell_angstrom": [10.5, 10.5, 28.0], "elements": "Si O Si O Si O Si Si O O O Si O Si O O O Si O O O O Si O Si O O O O Si O O O O O O Si Si Si Si Si O O O O O Si O O O O O O O O O Si O O O Si Si O O O Si O Si O O Si Si O O Hf Hf O O Hf O Hf O O O O Hf Hf O Hf O Hf O O Hf O O O O O Hf O Hf O O O O Hf O O O O Hf O O Hf O O Hf Hf O O Hf O Hf Hf O Hf O O O Hf O O O Hf O O O O O O Hf Hf O Tl Tl Tl O O Tl", "tags": "010100001111110111111101100110010010111010000111100000100001010011010010121221122121122112221112211121211111221211112211122212121221221222121222111111", "positions_angstrom": [[3.743, 9.258, 7.302], [7.202, 4.809, 10.097], [0.996, 9.025, 6.461], [3.805, 2.093, 11.191], [5.669, 6.847, 7.469], [3.729, 0.395, 7.516], [1.188, 6.043, 6.142], [9.689, 3.949, 5.91], [8.35, 8.962, 12.586], [0.025, 10.234, 12.285], [6.597, 2.74, 11.49], [8.726, 1.135, 9.334], [1.194, 7.476, 10.066], [1.492, 4.254, 10.837], [6.398, 7.084, 8.894], [6.306, 5.099, 12.662], [3.305, 2.637, 13.905], [6.219, 4.314, 11.29], [0.146, 4.602, 10.015], [8.821, 10.258, 10.221], [4.751, 4.407, 10.621], [1.507, 3.04, 11.937], [3.985, 4.706, 6.263], [8.711, 3.594, 12.807], [2.69, 2.728, 15.472], [5.349, 4.508, 5.337], [6.988, 3.467, 7.171], [8.963, 2.324, 10.407], [1.917, 8.361, 12.381], [10.188, 5.199, 8.576], [9.614, 4.097, 7.537], [2.412, 0.534, 12.693], [8.946, 6.193, 8.86], [3.477, 3.138, 6.501], [1.879, 5.616, 11.704], [4.702, 2.614, 8.583], [2.765, 2.11, 12.45], [8.61, 7.365, 12.432], [3.988, 3.16, 9.953], [4.295, 1.884, 7.198], [8.162, 2.472, 11.826], [2.595, 9.152, 6.153], [4.532, 5.652, 7.513], [8.241, 4.316, 5.205], [0.747, 9.041, 8.072], [2.518, 3.79, 9.656], [1.175, 7.081, 11.632], [7.804, 7.103, 11.073], [10.182, 7.021, 12.191], [8.18, 1.117, 6.166], [0.695, 7.567, 5.794], [9.844, 1.242, 8.176], [0.072, 10.287, 5.973], [0.232, 5.026, 5.324], [1.76, 10.024, 10.333], [2.716, 5.594, 5.738], [6.854, 4.629, 6.019], [5.634, 1.477, 6.386], [7.288, 1.22, 8.577], [8.238, 0.998, 12.511], [9.772, 1.103, 6.524], [8.976, 10.237, 11.842], [5.046, 8.304, 6.966], [3.22, 8.6, 8.696], [8.187, 6.681, 13.802], [7.586, 6.314, 9.701], [6.85, 6.189, 6.529], [1.734, 8.78, 9.297], [0.929, 5.877, 7.753], [10.278, 2.436, 5.726], [1.551, 9.911, 11.93], [7.044, 1.832, 7.081], [7.28, 8.996, 16.931], [3.418, 2.572, 20.8], [8.674, 2.441, 18.68], [2.169, 6.064, 22.387], [6.273, 4.319, 22.811], [4.583, 9.273, 17.14], [3.33, 9.588, 18.664], [1.023, 4.315, 22.813], [2.17, 2.566, 22.387], [4.526, 0.85, 19.107], [8.668, 2.566, 20.801], [1.96, 1.328, 15.841], [9.908, 9.565, 17.141], [10.081, 7.814, 21.283], [7.42, 2.567, 22.387], [2.09, 7.783, 19.035], [3.31, 2.592, 18.735], [1.025, 7.815, 22.807], [4.832, 7.818, 21.282], [5.947, 9.568, 20.997], [4.569, 4.28, 19.054], [5.693, 4.418, 17.122], [6.23, 4.316, 15.236], [1.025, 0.817, 22.81], [8.667, 6.07, 20.8], [1.907, 9.437, 17.101], [1.706, 6.202, 17.065], [5.882, 7.739, 17.68], [3.466, 4.32, 22.759], [8.537, 6.214, 18.702], [0.695, 6.063, 20.997], [10.161, 2.476, 17.237], [4.57, 7.824, 19.213], [9.845, 7.857, 19.184], [8.415, 9.552, 18.628], [9.57, 4.402, 18.998], [0.698, 2.567, 20.996], [3.416, 9.566, 20.799], [9.924, 0.72, 19.151], [10.082, 4.315, 21.284], [1.667, 3.949, 15.535], [6.973, 5.958, 17.472], [0.67, 0.696, 17.363], [7.285, 7.864, 19.158], [8.717, 0.82, 22.758], [2.168, 9.565, 22.384], [0.684, 7.848, 17.63], [2.078, 0.959, 18.698], [9.308, 4.435, 15.533], [10.082, 0.817, 21.283], [6.274, 0.817, 22.812], [7.418, 6.068, 22.386], [0.281, 4.533, 16.874], [3.467, 7.817, 22.757], [3.069, 5.961, 18.596], [3.466, 0.818, 22.752], [7.49, 0.783, 18.483], [8.714, 4.318, 22.755], [4.832, 4.318, 21.284], [1.982, 4.118, 18.526], [8.717, 7.817, 22.759], [8.666, 9.568, 20.801], [7.909, 4.748, 14.234], [5.946, 2.567, 20.998], [3.417, 6.067, 20.8], [6.275, 7.82, 22.81], [9.752, 6.402, 17.149], [0.693, 9.566, 20.997], [4.472, 6.161, 17.126], [4.834, 0.817, 21.281], [7.42, 9.567, 22.388], [5.946, 6.069, 20.996], [3.317, 9.47, 15.04], [4.26, 5.58, 13.949], [8.448, 10.032, 15.106], [3.893, 2.975, 16.635], [7.072, 3.319, 17.95], [5.937, 0.879, 16.662]]}, "run_times": ["melt and quench of 2 cells with the learned potential PET-MAD, 64 runs (150 atoms): 1,851 to 4,333 s each on 4 vCPUs (AMD EPYC, Intel Xeon).", "r²SCAN relaxation, 127 runs (150 atoms): 107 to 1,980 s each on 16 vCPUs (AMD EPYC, Intel Xeon).", "HSE06 single point, 4 runs (150 atoms): 478 to 861 s each on 16 vCPUs (AMD EPYC, Intel Xeon)."]}